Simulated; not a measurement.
{"formula": "CrSnGeO6", "space_group": "P4_2nm", "property": "band gap", "method": {"name": "HSE06, without phonons or spin–orbit coupling, but for the values that name the coupling", "program": "dft", "known_error": "In our tests on 44 magnetic insulators of 3d metals, HSE06 missed the measured gap, mostly an edge of absorption, by 0.7 eV on average, and was usually too wide."}, "notes": ["HSE06 can hold up moments and open a false gap in a compound that is really a metal, as many with one d electron or a mixed valence are.", "That is with the moments along c, and is only an estimate, since a magnet's band edges may be other states in the two methods.", "Coordinates of k are in the reciprocal axes of the conventional cell.", "The remaining notes are on the crystal's structure and ground state.", "r²SCAN+U can choose the wrong magnetic order, or give one to a crystal that really has none."], "caution": "The crystal's structure or ground state is in some doubt; see the notes after the results.", "structure": {"cell": {"a": 4.521, "c": 9.034}, "sites": [["Cr", "2a", 0, 0, 0], ["Sn", "2a", 0, 0, 0.3318], ["Ge", "2a", 0, 0, 0.6669], ["O", "4c", 0.1833, 0.1833, 0.8306], ["O", "4c", 0.2022, 0.2022, 0.5091], ["O", "4c", 0.2043, 0.2043, 0.1575]], "relaxed_in": "r²SCAN+U (U = 1 eV on Cr)", "starting_structure": "a calculated one from the Alexandria database"}, "values": {"band_gap_eV": 2.01, "gap_type": "direct", "valence_top_at": "Γ", "conduction_bottom_at": "Γ", "least_direct_gap_eV": 2.01, "band_gap_with_spin_orbit_eV": 2.01, "sizes_of_the_largest_moments_within_atomic_spheres_μB": {"Cr": 1.74}}, "ground_state": {"method": "r²SCAN+U", "program": "dft", "energy_above_hull_meV_per_atom": 61, "band_gap_eV": 0.52, "band_gap_with_spin_orbit_eV": 0.52, "magnetic_order": "ferromagnetic", "kind_of_order_is_decided_in_this_method": false}, "notes_on_the_results": {"notes": ["Both edges belong to the majority spin.", "The conduction bands are as low at a point near k = (0.2, 0, 0), to within 0.01 eV.", "Spin–orbit coupling doesn't change the gap in r²SCAN+U on this structure, and so is taken not to change HSE06's.", "The remaining notes are on the crystal's structure and ground state.", "The magnetic order is undecided, since the lowest states are too close to rank with confidence.", "The gap depends on the order: in r²SCAN+U and on the same k-points, another state, with opposed spins and no net moment, has a gap that is 0.25 eV wider."]}, "run_times": {"this_property": ["HSE06 single point with band energies (18 atoms, 75 k-points, bands at 7 k-points, spin-polarised): 77 s on 16 vCPUs (AMD EPYC)."]}}